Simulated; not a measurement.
{"formula": "C12H12CoN10O2", "space_group": "P2_1/c", "property": "refractive index and optical absorption", "method": {"name": "r²SCAN+rVV10 by independent particles, moved to HSE06's gap, without excitons, local fields, phonons or spin–orbit coupling", "program": "dft", "known_error": "We have no test on magnets, and in our tests on 54 other crystals with direct gaps over 1.2 eV, it missed the refractive index measured below the gap by 3% on average."}, "notes": ["The onsets share the error of HSE06's gap. In our tests on 44 magnetic insulators of 3d metals, HSE06 missed the measured gap, mostly an edge of absorption, by 0.7 eV on average, and was usually too wide.", "Coordinates of k are in the reciprocal axes of the conventional cell.", "The remaining notes are on the crystal's structure and ground state.", "Without a U, the gap in r²SCAN+rVV10 of a compound with moments on an open d shell can be several times too narrow.", "r²SCAN+rVV10 can choose the wrong magnetic order, or give one to a crystal that really has none."], "caution": "Some of these results are doubtful; see the notes after them.", "values": {"refractive_index_at_long_wavelengths": 1.76, "electronic_permittivity": 3.09, "refractive_index_at_589_nm": 1.79, "refractive_index_at_589_nm_by_polarisation": {"at 32° from c": 1.49, "along b": 1.89, "at 23° from a": 1.95}, "birefringence_at_long_wavelengths": 0.418, "birefringence_at_589_nm": 0.456, "abbe_number": 30, "onset_of_direct_absorption_at_1_per_μm_eV": 4.22, "onset_above_band_gap_eV": 0.37, "onset_of_direct_absorption_at_10_per_μm_eV": 4.35, "direct_absorption_at_589_nm_per_μm": 0, "efficiency_of_an_ideal_solar_cell_0.5_μm_thick_by_direct_absorption_percent": 0.0}, "structure": {"cell": {"a": 7.903, "b": 12.684, "c": 7.132, "beta": 98.76}, "sites": [["Co", "2a", 0, 0, 0], ["C", "4e", 0.0766, 0.22, 0.9535], ["C", "4e", 0.2208, 0.169, 0.8874], ["C", "4e", 0.3275, 0.0075, 0.8129], ["C", "4e", 0.3573, 0.2224, 0.8292], ["C", "4e", 0.4658, 0.055, 0.7478], ["C", "4e", 0.4822, 0.1641, 0.7586], ["O", "4e", 0.1446, 0.0105, 0.2729], ["N", "4e", 0.0421, 0.1778, 0.4651], ["N", "4e", 0.0484, 0.6619, 0.4908], ["N", "4e", 0.1083, 0.6742, 0.9708], ["N", "4e", 0.1627, 0.7301, 0.4436], ["N", "4e", 0.2079, 0.063, 0.8827], ["H", "4e", 0.1102, 0.0698, 0.3505], ["H", "4e", 0.1412, 0.5542, 0.8495], ["H", "4e", 0.3109, 0.5775, 0.3115], ["H", "4e", 0.3627, 0.1923, 0.3376], ["H", "4e", 0.4094, 0.7031, 0.7883], ["H", "4e", 0.4378, 0.5074, 0.8046]], "relaxed_in": "r²SCAN+rVV10", "starting_structure": "a measured one from the Crystallography Open Database"}, "ground_state": {"method": "r²SCAN+rVV10", "program": "dft", "energy_above_hull_meV_per_atom": 220, "magnetic_order": "antiferromagnetic", "kind_of_order_is_decided_in_this_method": false}, "notes_on_the_results": {"notes": ["Every transition is moved up by 2.01 eV, which makes the least direct gap 3.86 eV, as in HSE06. That is also its band gap, to within 0.02 eV.", "The transition across r²SCAN+rVV10's least direct gap, at the zone-boundary point k = (0.5, 0, 0), is forbidden or nearly so: its Kane energy 2|p|²/m is under 0.01 eV. The first transition at that point whose mean Kane energy is 1 eV or more lies 1.99 eV higher.", "Direct absorption that is under 1 per μm, but can still matter in a thick piece, begins at the least direct gap of 3.86 eV.", "Some polarisation reaches 1 per μm at 4.21 eV, and at 4.98 eV all of them do, a spread of 0.76 eV. The first polarisation lies along b and the last along b, 0° apart. In between, the strongest absorption falls back to 0.44 per μm, at 4.71 eV.", "Up to 11 eV, the mean ε₂, smoothed by 0.1 eV, has 6 peaks, of which the lowest in energy and the most prominent are 0.67 at 4.4 eV, 5.4 at 6.0 eV, 2.6 at 6.7 eV and 3.8 at 7.6 eV.", "The shift exceeds the gap that it corrects, so the strength of the absorption near the edge is uncertain. Where that absorption is strong, the index is uncertain too, even at long wavelengths. In a magnet one shift for all transitions is crude, and those within an ion's own shell, which colour many such crystals, are missing.", "The remaining notes are on the crystal's structure and ground state.", "The magnetic order is undecided, since the lowest states are too close to rank with confidence. The spins lie 7.1 Å or more apart and hardly couple, so they would be paramagnetic at all but the lowest temperatures."]}, "run_times": {"this_property": ["HSE06 single point with band energies (74 atoms, 12 k-points, bands at 6 k-points, spin-polarised): 98 s on 32 vCPUs (Intel Xeon).", "r²SCAN+rVV10 single point with independent-particle optics (74 atoms, 60 k-points, 30-point k-mesh for the optics, 323 bands, k·p interpolation between the k-points, spin-polarised): 2.8 min on 16 vCPUs (Intel Xeon).", "r²SCAN+rVV10 single point with independent-particle optics (74 atoms, 60 k-points, 1 k-point for the optics, 105 empty bands, spin-polarised): 4.6 min on 16 vCPUs (Intel Xeon).", "Together these used 2.8 vCPU-hours."]}}